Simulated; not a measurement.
{"formula": "Zr4MnGa3", "space_group": "Pmm2", "property": "electric field gradients and quadrupole couplings", "method": {"name": "r²SCAN", "program": "dft", "known_error": "In our tests on 74 crystals, none a known magnet or with a U, 83 quadrupole couplings lay typically 10% from the measured ones, but small ones can be far off, and in four salts with nearly degenerate d orbitals Fe's Mössbauer splittings were mostly 1.6 to 3 times too large."}, "notes": ["The gradients are for atoms at rest. Vzz is the tensor's principal value of largest size. A coupling is the size of eQVzz/h, for the isotope's tabulated quadrupole moment Q (Stone, IAEA, INDC(NDS)-0833, 2021). A site's number counts its element's sites in the structure's order.", "The gradients are those of the magnetic state, whose order, uneven filling of the orbitals or slight distortion can give a site a gradient or an asymmetry that the structure's symmetry forbids. Where it makes a site's atoms differ, the largest is given. An NQR line leaves out the hyperfine field of that order, which would split it.", "The remaining notes are on the crystal's structure and ground state.", "r²SCAN can give a metal moments that are too large, or that the real one lacks, and can choose the wrong order."], "caution": "Some of these results are doubtful; see the notes after them.", "structure": {"cell": {"a": 3.804, "b": 3.905, "c": 10.34}, "sites": [["Zr", "1a", 0, 0, 0], ["Zr", "1b", 0, 0.5, 0.2933], ["Zr", "1c", 0.5, 0, 0.4988], ["Zr", "1d", 0.5, 0.5, 0.7924], ["Mn", "1a", 0, 0, 0.7246], ["Ga", "1b", 0, 0.5, 0.5666], ["Ga", "1c", 0.5, 0, 0.2255], ["Ga", "1d", 0.5, 0.5, 0.0707]], "relaxed_in": "r²SCAN", "starting_structure": "a guess, made by putting other elements into a known structure and scaling its cell"}, "values": {"sites": {"Zr1": {"Vzz_1e21_V_per_m2": -2.21, "asymmetry": 0.75, "isotope": "91Zr", "quadrupole_coupling_size_MHz": 9.4, "highest_NQR_line_MHz": 2.59}, "Zr2": {"Vzz_1e21_V_per_m2": 1.27, "asymmetry": 0.53, "isotope": "91Zr", "quadrupole_coupling_size_MHz": 5.42, "highest_NQR_line_MHz": 1.55}, "Zr3": {"Vzz_1e21_V_per_m2": 1.01, "asymmetry": 0.27, "isotope": "91Zr", "quadrupole_coupling_size_MHz": 4.3, "highest_NQR_line_MHz": 1.27}, "Zr4": {"Vzz_1e21_V_per_m2": 0.43, "asymmetry": 0.73, "isotope": "91Zr", "quadrupole_coupling_size_MHz": 1.83, "highest_NQR_line_MHz": 0.506}, "Mn": {"Vzz_1e21_V_per_m2": 3.41, "asymmetry": 0.96, "isotope": "55Mn", "quadrupole_coupling_size_MHz": 27.2, "highest_NQR_line_MHz": 7.24}, "Ga1": {"Vzz_1e21_V_per_m2": 3.72, "asymmetry": 0.04, "Vzz_axis": "along a", "isotope": "69Ga", "quadrupole_coupling_size_MHz": 15.4, "highest_NQR_line_MHz": 7.7}, "Ga2": {"Vzz_1e21_V_per_m2": 1.72, "asymmetry": 0.93, "Vzz_axis": "along b", "isotope": "69Ga", "quadrupole_coupling_size_MHz": 7.12, "highest_NQR_line_MHz": 4.04}, "Ga3": {"Vzz_1e21_V_per_m2": 2.04, "asymmetry": 0.93, "Vzz_axis": "along b", "isotope": "69Ga", "quadrupole_coupling_size_MHz": 8.44, "highest_NQR_line_MHz": 4.79}}}, "ground_state": {"method": "r²SCAN", "program": "dft", "energy_above_hull_meV_per_atom": 57, "magnetic_order": "antiferromagnetic"}, "notes_on_the_results": {"notes": ["By Löwdin's projections, Ga1's p orbital along the axis of Vzz holds 0.88 electrons, and the two across it 0.97 each on average; Ga2's p orbital along the axis of Vzz holds 0.78 electrons, and the two across it 0.89 each on average; Ga3's p orbital along the axis of Vzz holds 0.79 electrons, and the two across it 0.90 each on average. These counts move charge from anions to cations, so they compare only between sites with like neighbours, and to about 0.03 electron. In our tests an imbalance of under 0.2 electron followed the gradient poorly.", "At Zr1, Zr2, Zr3, Zr4 and Mn, a coarser mesh of k-points may change the gradient by up to a quarter, or by 0.04 × 10²¹ V/m² where it is small.", "Where the asymmetry is near 1, Vzz's sign and axis say little."]}, "run_times": {"this_property": ["r²SCAN single point with electric field gradients, 2 runs (16 atoms, spin-polarised): 1.7 min (308 k-points) and 3.4 min (576 k-points) on 16 vCPUs (AMD EPYC).", "r²SCAN single point (16 atoms, 308 k-points, spin-polarised): 2.4 min on 16 vCPUs (AMD EPYC).", "Together these used 2.0 vCPU-hours."]}}